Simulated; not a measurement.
{"formula": "CaNi5Sb3", "space_group": "Cmcm", "property": "optical response and colour of a metal", "method": {"name": "r²SCAN", "program": "dft", "known_error": "In our tests on 21 metals, its reflectance near 633 nm missed the measured one by 4 percentage points in the median, but by 19 to 28 in copper, TiN and AuAl₂, and in an earlier test by 38 in VN."}, "notes": ["The spectrum is that of independent particles, without local fields or spin–orbit coupling. The free electrons' damping isn't calculated, but taken as 0.1 eV. The transitions between bands are smeared by 0.1 eV, and their lifetimes, which would smooth peaks and dips, are left out.", "A reflectance is a flat surface's at normal incidence, and the colour is that of its mirror reflection in daylight. They and ε are means over polarisations. The film is free-standing and has that mean ε, and the sunlight is AM1.5G. The sphere is far smaller than the wavelength, and a value for a range is a mean over photon energy.", "The lowest plasmon is taken as the first energy at which ε₁ rises through zero with an ε₂ under 2, or under 5 if that zero is sharp. The strongest peak of energy loss can lie far higher. Over 8 eV ε₁ often grazes zero, so the plasmon can be many eV wide, and another zero could have counted. Its energy hasn't been tested against measurement."], "structure": {"cell": {"a": 3.96, "b": 12.837, "c": 12.256}, "sites": [["Ca", "4c", 0, 0.1821, 0.25], ["Ni", "4a", 0, 0, 0], ["Ni", "8f", 0, 0.1854, 0.5675], ["Ni", "8f", 0, 0.455, 0.1425], ["Sb", "4c", 0, 0.8975, 0.25], ["Sb", "8f", 0, 0.3745, 0.5468]], "relaxed_in": "r²SCAN", "starting_structure": "a calculated one from the Alexandria database"}, "values": {"unscreened_plasma_energy_of_free_electrons_eV": 2.78, "least_unscreened_plasma_energy_over_polarisations_eV": 2.41, "polarisation_of_plasmon_and_onset": "along a", "lowest_plasmon_eV": 15.56, "interband_onset_eV": null, "reflectance_percent": {"450 nm": 39, "550 nm": 51, "633 nm": 58, "650 nm": 59}, "permittivity_at_633_nm": {"ε1": -6.1, "ε2": 15}, "interband_ε2": {"0.5 eV": 68, "0.75 eV": 47, "1 eV": 37, "1.25 eV": 27, "1.5 eV": 19, "2 eV": 14, "3 eV": 7.5, "5 eV": 6.8}, "plasmonic_quality_−ε1/ε2_at_633_nm": 0.42, "colour_CIELAB": {"L*": 77, "a*": 1, "b*": 13, "C*": 13}, "sunlight_absorbed_by_an_opaque_piece_percent": 43, "daylight_through_a_10_nm_film_percent": 37, "width_of_hyperbolic_range_eV": 0.0, "absorption_of_a_small_sphere_in_water_um2_per_um3": {"400 to 700 nm": 25, "700 to 1350 nm": 6.1}, "mean_interband_ε2_from_800_to_2500_nm": 37}, "ground_state": {"method": "r²SCAN", "program": "dft", "energy_above_hull_meV_per_atom": 29, "magnetic_order": "none"}, "notes_on_the_results": {"notes": ["The free electrons' plasma energy is 2.78 eV (3.1 along a, 2.4 along b and 2.7 along c). The plasmon is given for light polarised along a, where the crystal conducts best. That polarisation's ε₁ first rises through zero at 2.64 eV, but with an ε₂ of 7.2 that is too damped to count as a plasmon. The lowest zero that is sharp, or has little loss, is the plasmon at 15.56 eV.", "Up to 8 eV, the mean ε₂ of the transitions between bands has a local peak of 8.6 at 4.3 eV. For light polarised along a, the ε₂ of the transitions between bands is already over 1 at 0.3 eV, the lowest energy that is looked at, so no onset is given. A clear window, in which it stays under 1 just above the plasmon, is looked for only where the plasmon lies under 5 eV.", "At 633 nm, depending on the polarisation, it reflects 56% along a, 58% along b and 62% along c, a contrast of 6 points.", "The absorption of a small sphere of it in water has no strong, clear peak between 0.5 and 5 eV, but rises to 54 μm² per μm³ by 5 eV. The sphere's plasmon needs ε₁ near −3.5 and a small ε₂.", "From 6.49 eV to 7.19 eV, ε₁ is negative for one polarisation and positive for another, and that is the widest of several such stretches. But to count as hyperbolic it has to be larger in size than ε₂ in both, and no such range is 0.05 eV wide. Within that stretch it comes nearest at 6.76 eV, where ε is 0.45 + 6.1i along a, −0.49 + 7.0i along b and −0.51 + 7.0i along c."]}, "run_times": {"this_property": ["r²SCAN single point with independent-particle optics (18 atoms, 192 k-points, 300 bands, k·p interpolation between the k-points): 2.9 min on 16 vCPUs (Intel Xeon)."]}}